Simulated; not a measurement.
{"formula": "Ti10Si7", "space_group": "P-31m", "property": "surface energy and work function", "of": {"face": "(1 0 -1 0)", "termination": "2 Si, with 2 Ti at 0.37 Å beneath it as cut"}, "method": {"name": "r²SCAN on a slab", "program": "dft", "known_error": "In our r²SCAN tests on four faces of Fe and Ni, work functions were 0.25 to 1.0 eV too low, and Fe's mean surface energy matched measurement; other magnets' are untested."}, "notes": ["The slab was started in the crystal's magnetic order, and no other was tried at the face.", "The surface stress is rough: in our test on one face of a metal, it went from 0.8 to 1.9 N/m with the mesh and the thickness.", "The cut breaks 30.4 Ti–Si (2.60 to 2.69 Å) and 20.3 Ti–Ti (3.07 to 3.12 Å) bonds per nm², for the two new faces together.", "The slab is bare and stoichiometric. A learned potential (PET-OMat) chose its cut and starting positions, from which r²SCAN relaxed it. A reconstruction may have been missed, and no other thickness was tried."], "caution": "The crystal's structure or ground state is in some doubt; see the notes after the results.", "values": {"surface_energy_J_per_m2": 2.16, "work_function_eV": 4.68, "tensile_surface_stress_averaged_over_directions_N_per_m": 2.6, "outer_atoms_move_out_from_slab_middle_A": {"Si": -0.02}}, "structure": {"cell": {"a": 7.553, "c": 5.218}, "sites": [["Ti", "2c", "1/3", "2/3", 0], ["Ti", "2d", "1/3", "2/3", 0.5], ["Ti", "6k", 0.2656, 0, 0.2624], ["Si", "1a", 0, 0, 0], ["Si", "6k", 0.3902, 0, 0.7559]], "relaxed_in": "r²SCAN", "starting_structure": "a guess, made by putting other elements into a known structure and scaling its cell", "slab": {"atoms": 68, "thickness_A": 13.1, "surface_cell": {"a": 7.55, "b": 10.44, "gamma": 90.0}}}, "ground_state": {"method": "r²SCAN", "program": "dft", "energy_above_hull_meV_per_atom": 34, "magnetic_order": "antiferromagnetic"}, "notes_on_the_results": {"notes": ["The remaining notes are on the crystal's structure and ground state.", "Only some starts reach its moments, and DFT often gives such a metal moments that the real one lacks, so this one's may not be real."]}, "run_times": {"this_property": ["The learned potential PET-OMat, first guess at the structure, which DFT may not use (34 atoms): 6 s on 4 vCPUs (AMD EPYC).", "The learned potential PET-OMat, screening and relaxations of candidate slabs, 5 runs: from 9 s (at most 96 atoms) to 3.1 min (at most 160 atoms, 4 faces) on 16 vCPUs, summing to 8.4 min.", "r²SCAN relaxation in a fixed cell, 4 runs (spin-polarised, cell with vacuum, 5 steps): from 64 s (34 atoms, 25 k-points) to 8.4 min (102 atoms, 15 k-points) on 16 vCPUs (AMD EPYC), summing to 18 min.", "r²SCAN single point, 8 runs (spin-polarised): from 54 s (34 atoms, 64 k-points, cell with vacuum) to 8.3 min (68 atoms, 40 k-points, cell with vacuum) on 16 vCPUs (AMD EPYC), summing to 38 min.", "Together these used 17 vCPU-hours.", "These runs were for 4 cuts of its faces together."]}}